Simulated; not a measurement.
{"formula": "Ta2Au", "space_group": "I4/mmm", "property": "orbital make-up of the electronic states", "method": {"name": "r²SCAN, with Löwdin's projections of the states", "program": "our DFT code", "known_error": "In our tests on 61 crystals, our DFT code and VASP agreed within 0.05 eV on a centre and 1 point on a share nine times in ten, but another choice of orbitals often changes a share by 10 to 60% of itself, and typically moves a centre by 0.1 eV, or by 0.3 for an early metal's d and 0.7 for a metal's p."}, "notes": ["Our DFT code projects the states on free atoms' orbitals, made orthogonal by Löwdin's method, and our own script averages over energy, so counts and shares are approximate.", "A shell's centre is the mean energy of the middle 80% of its filled states, over all its element's atoms, and its marks are the means around their 10% and 90% points. Its count includes its share of the bonds, so a formally empty shell has one too.", "Energies are from the Fermi level, and states are counted down to −12 eV, or −17 for Ta 5d. A shell may have gaps between its marks, so its centre is a mean and needn't be a level. Weight in a distant band can pull a mark far out, and the centre too.", "Densities of states are of both spins, and are converged to about 5%, except beside narrow peaks and in dips. Those at the Fermi level are averaged over about 0.1 eV, so beside a steep edge they take in its tail.", "The rest of the states lies in shells that aren't named, such as most elements' outer s, or in no orbital, as between the atoms. Most metals' empty p shells aren't projected on, so their neighbours' counts and shares take in part of that weight.", "These states are calculated without spin–orbit coupling, which would split Au 5d and Ta 5d."], "structure": {"cell": {"a": 2.818, "c": 13.269}, "sites": [["Ta", "4e", 0, 0, 0.3348], ["Au", "2a", 0, 0, 0]], "relaxed_in": "r²SCAN", "starting_structure": "a calculated one from the Alexandria database"}, "values": {"filled_shells": {"Ta 5d": {"electrons_per_atom": 4.1, "centre_eV": -2.12, "lower_mark_eV": -5.2, "upper_mark_eV": -0.4}, "Au 5d": {"electrons_per_atom": 9.5, "centre_eV": -5.45, "lower_mark_eV": -6.9, "upper_mark_eV": -3.3}}, "states_at_the_fermi_level_per_eV_per_atom": 0.54, "mean_states_per_eV_per_atom_in_ranges_from_the_fermi_level": {"−1.5 to 0 eV": 0.87, "−0.3 to 0 eV": 0.7, "0 to 0.3 eV": 0.48, "0 to 1.5 eV": 0.55}, "shares_at_the_fermi_level_percent": {"Ta 5d": 75, "Au 5d": 6, "the rest": 19}, "states_at_the_fermi_level_per_eV_per_atom_of_its_element": {"Ta 5d": 0.6, "Au 5d": 0.1}}, "ground_state": {"method": "r²SCAN", "program": "our DFT code", "energy_above_hull_meV_per_atom": 42, "magnetic_order": "none"}, "notes_on_the_results": {"notes": ["Within 1.5 eV of the Fermi level the density of states, per eV and atom and averaged over about 0.1 eV, is highest (1.21) at −1.40 eV. Within 1.5 eV of the Fermi level it is lowest (0.34) at +1.45 eV.", "The remaining notes are on the crystal's structure and ground state.", "Another structure of this formula, one from OQMD in space group Fmmm, lies 10 meV per atom below the crystal."]}, "run_times": {"this_property": ["Our DFT code, r²SCAN single point with density of states (3 atoms, 13×13×13 k-mesh, 24×24×24 k-mesh for the density of states): 19 s on 4 vCPUs (AMD EPYC)."]}}